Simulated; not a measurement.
{"material": "amorphous Sb₃₈Ge₂₃S₃₉", "nominal_atomic_percent": {"Ge": 23.0, "S": 39.0, "Sb": 38.0}, "how_its_cells_were_made": "A learned potential (a NEP) cooled 6 melts of about 100 atoms (starting temperature 1200 K) at 0.7 K/ps, under 0.3 GPa, and another, PET-MAD, annealed them. VASP, in r²SCAN+rVV10 without spin, then relaxed each glass's atoms and volume at 0 K. The melts were cooled under a load, which was chosen to bring six trial glasses near their measured densities. So fast a quench leaves more disorder than a real glass has, and the composition may really crystallise or unmix.", "cell": "Number 5 of 6. One cell's values scatter about the glass's.", "atoms_in_the_cell": {"Ge": 23, "S": 39, "Sb": 38}, "structure": {"method": "A learned potential's quench, last relaxed in r²SCAN+rVV10 by our DFT code.", "cubic_cell_side_angstrom": 13.949, "positions_angstrom": {"Ge": [[5.37, 12.84, 13.05], [2.41, 5.45, 12.15], [7.11, 3.83, 3.3], [7.09, 3.79, 13.81], [3.74, 6.93, 1.22], [2.77, 8.72, 11.86], [2.74, 0.15, 0.22], [5.35, 5.49, 9.99], [8.3, 6.65, 8.94], [4.52, 2.48, 11.95], [7.37, 7.73, 12.64], [0.39, 12.1, 4.38], [4.94, 4.67, 0.8], [4.98, 12.79, 2.92], [4.79, 6.74, 7.89], [3.63, 10.93, 1.89], [8.52, 11.47, 13.17], [12.21, 13.76, 0.17], [4.83, 11.12, 7.39], [1.43, 10.25, 2.96], [12.82, 6.16, 11.25], [9.49, 5.87, 1.29], [0.11, 7.95, 9.86]], "S": [[6.9, 11.66, 6.72], [8.7, 5.16, 13.11], [11.15, 4.95, 10.43], [1.13, 13.53, 2.79], [13.33, 1.66, 0.98], [1.5, 12.26, 6.33], [8.7, 7.97, 10.72], [13.55, 12.8, 12.59], [2.21, 6.95, 10.24], [7.42, 4.69, 9.59], [1.99, 7.38, 13.79], [7.39, 5.89, 2.38], [3.97, 13.02, 8.19], [4.84, 9.94, 9.31], [12.16, 1.53, 10.45], [10.74, 3.35, 7.74], [9.56, 13.48, 7.78], [2.69, 6.29, 3.11], [11.88, 12.09, 1.69], [10.25, 3.65, 1.96], [6.84, 7.68, 7.54], [5.03, 0.3, 1.09], [9.98, 11.71, 11.0], [11.76, 7.07, 13.08], [0.21, 4.5, 12.08], [6.65, 10.16, 12.23], [3.23, 11.68, 13.69], [4.9, 3.6, 2.8], [5.3, 6.62, 11.91], [6.71, 2.34, 12.11], [3.96, 3.64, 10.11], [10.26, 0.51, 13.46], [0.98, 13.92, 9.38], [6.79, 13.07, 10.1], [0.54, 9.5, 11.55], [13.37, 5.58, 6.46], [9.6, 9.59, 0.06], [3.42, 3.19, 13.77], [3.75, 0.37, 11.81]], "Sb": [[2.47, 11.95, 9.84], [0.85, 10.39, 7.91], [12.36, 3.75, 0.19], [11.62, 9.45, 12.6], [6.72, 0.97, 5.93], [11.94, 10.83, 9.37], [10.69, 6.83, 7.81], [5.44, 8.99, 1.55], [10.94, 2.57, 5.42], [13.64, 1.69, 6.04], [13.15, 3.69, 8.13], [0.94, 7.83, 4.01], [2.54, 1.62, 3.0], [3.97, 0.35, 5.12], [7.25, 10.59, 9.85], [1.26, 3.61, 4.65], [11.75, 12.42, 5.05], [7.5, 11.94, 2.55], [2.43, 8.0, 6.94], [10.44, 8.67, 3.53], [0.34, 0.97, 11.52], [11.99, 5.04, 4.46], [13.42, 10.29, 0.92], [9.58, 6.44, 5.19], [5.74, 8.26, 4.33], [7.8, 10.23, 4.88], [9.08, 13.89, 10.17], [10.63, 2.88, 11.93], [8.66, 0.19, 3.98], [3.17, 2.91, 6.68], [4.82, 5.03, 5.83], [12.01, 13.32, 7.83], [7.42, 3.78, 5.94], [3.66, 9.97, 5.29], [8.33, 2.08, 1.64], [10.08, 9.66, 7.58], [12.11, 9.64, 5.61], [12.72, 7.66, 2.06]]}}, "density": {"method": "The volume that VASP's r²SCAN+rVV10 gave after the learned potential's quench.", "known_error": "It was about 4% under the measured density in 32 chalcogenide glasses and films.", "g_per_cm3": 4.62}, "thermal_conductivity": {"method": "Calculated by the harmonic theory of Allen and Feldman, in r²SCAN+rVV10 without spin, by our plane-wave PAW DFT code. That relaxed the cell's atoms again at its volume, to 0.003 eV/Å, and found its force constants by perturbation theory, at 300 eV and Γ. They were interpolated to 4×4×4 wavevectors. The long-ranged forces of the Born charges are left out in this cell, where the filled and empty levels at that k-point, which may be a defect's, lie within 0.5 eV, and the levels there are smeared by 0.05 eV. A mode's diffusivity sums its couplings to the others by the heat flux, and we gave that sum's delta function a Gaussian's standard deviation of 0.48 meV, which is four spacings of the lower half of the modes. The modes have Bose–Einstein statistics, and the structure is frozen at every temperature. Anharmonicity, the long free paths of sound waves, any electrons' heat and a film's interfaces are left out.", "known_error": "It usually reads low, and it failed its check on changes. For about 35 chalcogenide glasses and films at room temperature, it gave a median of about 0.75 of the measured value, and 0.6 to 1.15 for eight in ten. Most bulk selenides read about 0.7, as did Ge₂Sb₂Te₅, the best-measured film, while one laboratory's films and two Te-rich glasses mostly read high. It followed the changes among bulk Ge–Ga–Se glasses, but among like tellurides it did worse than assuming none. Other temperatures are unchecked, and many such glasses soften or crystallise below 600 K.", "at_300_k_w_per_m_k": 0.164, "along_x_y_and_z_at_300_k_w_per_m_k": [0.164, 0.17, 0.158], "by_temperature_w_per_m_k": {"100 K": 0.144, "150 K": 0.155, "200 K": 0.16, "250 K": 0.162, "300 K": 0.164, "400 K": 0.165, "500 K": 0.166, "600 K": 0.166}}, "run_times": ["r²SCAN+rVV10 relaxation, perturbation theory and Allen–Feldman sums in our DFT code (100 atoms): 598 s on 16 vCPUs (AMD EPYC)."]}